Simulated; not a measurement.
{"formula": "NbMnRhGa", "space_group": "F-43m", "property": "relaxed structure and formation energy", "method": {"name": "r²SCAN", "program": "dft", "known_error": "On magnetic metals in our tests, it missed measured formation enthalpies by 0.08 eV per atom and volumes by 2% on average. Its competing phases and elements may have used any of our builds. Put on one zero, their energies agreed within 0.13 meV per atom in nine of ten, but about one magnetic run in fifty ended in another state."}, "notes": ["A learned potential took the relaxation's first steps, and DFT finished it. No distortion of lower symmetry was looked for, except any that an order of spins or orbitals brings, so the crystal may be unstable against one.", "The hull is built from a list of measured and predicted phases of these elements, in the same method. Most of those were relaxed by a learned potential and then loosely by DFT, which in a few left the potential's cell as it was.", "In our tests the cohesive energies of 22 transition metals missed by 0.4 eV per atom on average, and a compound carries its elements' errors in proportion.", "The states at the Fermi level are averaged over about 0.1 eV.", "Our list of phases has no other structure of this formula, so none was compared.", "r²SCAN can give a metal moments that are too large, or that the real one lacks, and can choose the wrong order."], "caution": "Some of these results are doubtful; see the notes after them.", "structure": {"cell": {"a": 6.185}, "sites": [["Nb", "4a", 0, 0, 0], ["Mn", "4c", 0.25, 0.25, 0.25], ["Rh", "4d", 0.75, 0.75, 0.75], ["Ga", "4b", 0.5, 0.5, 0.5]], "relaxed_in": "r²SCAN", "before_relaxation": {"source": "a calculated one from the Open Quantum Materials Database", "space_group": "F-43m", "cell": {"a": 6.108}, "sites": [["Nb", "4a", 0, 0, 0], ["Mn", "4c", 0.25, 0.25, 0.25], ["Rh", "4d", 0.75, 0.75, 0.75], ["Ga", "4b", 0.5, 0.5, 0.5]]}}, "values": {"formation_energy_eV_per_atom": -0.363, "energy_above_hull_meV_per_atom": 149, "cohesive_energy_eV_per_atom": 4.85, "band_gap_eV": 0.0, "states_at_fermi_level_per_eV_per_atom": 0.69, "unenhanced_sommerfeld_coefficient_mJ_per_K2_per_mol_of_atoms": 1.63, "density_g_per_cm3": 9.0, "volume_Å3_per_atom": 14.79, "magnetic_order": "antiferromagnetic", "kind_of_order_is_decided_in_this_method": true, "net_moment_μB_per_formula_unit": 0.0, "dimensions_of_bonding": 3, "is_polar": false, "nearest_neighbours_Å": {"Mn–Ga": 2.68, "Nb–Mn": 2.68, "Nb–Rh": 2.68}, "neighbours": {"Nb": "4 Mn at 2.68 Å, 4 Rh at 2.68 Å and 6 Ga at 3.09 Å", "Mn": "4 Ga at 2.68 Å, 4 Nb at 2.68 Å and 6 Rh at 3.09 Å", "Rh": "4 Nb at 2.68 Å, 4 Ga at 2.68 Å and 6 Mn at 3.09 Å", "Ga": "4 Mn at 2.68 Å, 4 Rh at 2.68 Å and 6 Nb at 3.09 Å"}, "lowest_mixture_of_other_formulas": [{"formula": "Nb3Ga2", "space_group": "P4/mbm", "share_of_atoms": 0.312, "formation_energy_eV_per_atom": -0.449, "structure_is_from": "the Materials Project"}, {"formula": "Mn3Rh", "space_group": "Pm-3m", "share_of_atoms": 0.25, "formation_energy_eV_per_atom": -0.331, "structure_is_from": "the Materials Project"}, {"formula": "Rh2MnGa", "space_group": "Fm-3m", "share_of_atoms": 0.25, "formation_energy_eV_per_atom": -0.681, "structure_is_from": "the Materials Project"}, {"formula": "NbRhGa", "space_group": "P6_3/mmc", "share_of_atoms": 0.188, "formation_energy_eV_per_atom": -0.63, "structure_is_from": "OQMD"}], "energy_above_that_mixture_meV_per_atom": 149}, "notes_on_the_results": {"notes": ["The formation energy is relative to bcc Nb, antiferromagnetic δ-Mn (lower in r²SCAN than its usual form), fcc Rh and α-Ga.", "In its magnetic order, a distortion strains the crystal by up to 0.4%, which is averaged out in the structure that is given."]}, "run_times": {"relaxation_and_ground_state": ["The learned potential PET-OMat, first guess at the structure, which DFT may not use (4 atoms): 9 s on 4 vCPUs (Intel Xeon).", "r²SCAN single point (4 atoms, 6×6×6 k-mesh, spin-polarised): 15 s on 4 vCPUs (Intel Xeon).", "r²SCAN relaxation (4 atoms, 9×9×9 k-mesh, spin-polarised, 6 steps): 27 s on 4 vCPUs (Intel Xeon).", "r²SCAN relaxation, 2 runs (spin-polarised, 5 steps): 14 s (4 atoms, 15×15×15 k-mesh) and 18 s (8 atoms, 288 k-points) on 16 vCPUs (Intel Xeon).", "r²SCAN single point, 7 runs (spin-polarised): from 10 s (4 atoms, 9×9×9 k-mesh, light settings) to 62 s (8 atoms, 720 k-points) on 4 vCPUs (Intel Xeon), summing to 3.6 min.", "r²SCAN single point (16 atoms, 256 k-points, spin-polarised, light settings): 22 s on 16 vCPUs (Intel Xeon).", "r²SCAN single point with band energies (8 atoms, 720 k-points, bands at 186 k-points, spin-polarised): 37 s on 16 vCPUs (Intel Xeon).", "Together these used 42 vCPU-minutes."]}}